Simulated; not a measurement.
{"formula": "PbZrO3", "space_group": "Pbam", "property": "a calculation that gave no result", "of": {"calculation": "a search for hops in a learned potential", "settings": {"ion": "O", "by": "interstitial"}}, "method": {"name": "a search for hops in a learned potential, for the crystal as relaxed in r²SCAN", "program": "UPET 0.3.1, and the DFT code"}, "notes": ["The remaining notes are on the crystal's structure and ground state.", "The gap in r²SCAN is typically 20 to 30% too narrow, by our tests.", "With spin–orbit coupling a gap in r²SCAN is usually too narrow, so it needn't be nearer the real one than the gap without."], "caution": "Some of these results are doubtful; see the notes after them.", "structure": {"cell": {"a": 5.917, "b": 11.825, "c": 8.221}, "sites": [["Pb", "4g", 0.2027, 0.1302, 0], ["Pb", "4h", 0.1936, 0.1243, 0.5], ["Zr", "8i", 0.2397, 0.3762, 0.2504], ["O", "4e", 0, 0, 0.2964], ["O", "4f", 0, 0.5, 0.269], ["O", "4g", 0.1987, 0.9031, 0], ["O", "4h", 0.2233, 0.8444, 0.5], ["O", "8i", 0.0328, 0.2383, 0.2205]], "relaxed_in": "r²SCAN", "starting_structure": "a measured one from the Crystallography Open Database"}, "ground_state": {"method": "r²SCAN", "program": "dft", "energy_above_hull_meV_per_atom": 34, "magnetic_order": "none"}, "notes_on_the_results": {"notes": ["No barrier is given for interstitial O, since the search in the learned potential failed to reach the saddle of a hop that may decide the barrier, and a second search, in PET-OMat, gave no sound path either. So DFT had no sound path to calculate. The search ran in the learned potential PET-MAD, in a supercell of 80 atoms that repeats every 10.1 Å, with the crystal's lattice held. The interstitial and its saddles were then relaxed again in a cell of 320 atoms (16.7 Å), whose energies are given. The potential has no notion of charge. The interstitial can rest in several forms. The lowest turned up only along one of the paths, and is at (0.08, 0.32, 0.00), with 2 Zr at 2.15 Å and 2 Pb at 2.33 Å. Form A, which is 1.30 eV higher, is a pair of O atoms 1.48 Å apart that share one O2 site. Form B, which is 1.30 eV higher, is at (0.00, 0.50, 0.18), with 2 Zr at 2.18 Å and 1 O at 1.48 Å. Form C, which is 1.38 eV higher, is at (0.15, 0.40, 0.50), with 2 Zr at 2.20 Å and 1 O at 1.47 Å. Form D, which is 1.44 eV higher, is at (0.17, 0.35, 0.00), with 2 Zr at 2.19 Å and 1 O at 1.47 Å. Form E, which is 1.42 eV higher, is at (0.41, 0.05, 0.26), with 2 Zr at 2.21 to 2.25 Å and 1 O at 1.48 Å. Form F, which is 1.52 eV higher, is a pair of O atoms 1.46 Å apart that share one O1 site. Form G, which is 1.56 eV higher, is at (0.03, 0.27, 0.12), with 1 Zr at 2.14 Å and 1 O at 1.46 Å. Form H is 1.56 eV higher. Energies are counted from the interstitial's lowest form. The interstitial's lowest hops are one from form A to form A, in which 3 atoms move together, by 2.97, 0.75 and 0.75 Å, with its saddle at 1.30 eV in the smaller cell; one from form B to form G, in which 2 atoms move together, by 2.66 and 2.58 Å, at 1.56 eV in the smaller cell; one from form A to form G, in which 3 atoms move together, by 2.66, 2.59 and 0.75 Å, at 1.56 eV in the smaller cell; one from form F to form G, in which 2 atoms move together, by 2.88 and 2.45 Å, at 1.56 eV in the smaller cell; one from form A to form E, in which 2 atoms move together, by 0.98 and 0.75 Å, at 1.70 eV (0.71 in the smaller cell). A saddle that is given only for the smaller cell couldn't be followed into the larger. Of 80 candidate hops, 7 were followed to a saddle. As the potential relaxes them, without DFT, the hops that it followed to a saddle cross the crystal along ⟨210⟩ at 1.56 eV, which is at best an upper limit. That figure doesn't count as a value. Halfway along, and roughly relaxed by the potential in the smaller cell, one hop whose saddle wasn't reached lies at 0.49 eV. The search broke down there, so that is no result. Its band had its highest image at 20.03 eV when given up, which is no result either. The search was then repeated with PET-OMat as the potential. As the potential relaxes them, without DFT, the hops that it followed to a saddle cross the crystal along a at 0.79 eV, which is at best an upper limit. That figure doesn't count as a value. Halfway along, and roughly relaxed by the potential in the smaller cell, one hop whose saddle wasn't reached lies at 0.17 eV. The search broke down there, so that is no result. Every barrier, place, length and energy here, but the perfect crystal's, comes from structures that the learned potential relaxed and DFT didn't. Fixed settings of the search for hops, unless a run says otherwise: BFGS relaxes the defect's forms to 0.015 eV/Å or for 150 steps, whichever comes first. A band starts with 5 to 9 images between its ends, and has springs of 1 eV/Å² and the improved tangent. FIRE moves it to 0.3 eV/Å or for 25 steps, and then, with its top image climbing and looser limits for the others, to 0.04 eV/Å or for 80 steps. A band that passes a resting place is split there. A top image that hasn't settled is then moved on its own, by BFGS. A hop is given up if its ends relax to other places, if over 0.12 eV/Å is left on its top image, or if an atom jumps over 2.2 Å between images. In a larger cell BFGS relaxes each form and saddle to 0.01 eV/Å or for 110 steps, with a saddle kept from moving along its band. Any band still running 120 minutes into the search is stopped, and so is any relaxation at 180 minutes. Within one search, any second potential only recalculates the energies, with no atom moved, and its figures aren't given here.", "In hindsight, the atoms don't move in step in the hop whose moves are 2.66, 2.59 and 0.75 Å, though they're said to move together. At the top of its path, at least one of them has under a third of the fastest one's pace, for the length of its move.", "The remaining notes are on the crystal's structure and ground state.", "The ground state's band edges weren't searched for again with spin–orbit coupling, so its gap with that may be too wide."]}, "run_times": {"this_calculation": ["The learned potential PET-MAD, relaxations and nudged elastic bands for an interstitial's hops (81 atoms, at least 7 paths, minima and saddles relaxed again with 321 atoms): 2.1 h on 16 vCPUs (AMD EPYC).", "The learned potential PET-OMat, relaxations and nudged elastic bands for an interstitial's hops (81 atoms, at least 11 paths, minima and saddles relaxed again with 321 atoms): 65 min on 16 vCPUs (AMD EPYC).", "Together these used 51 vCPU-hours."]}}